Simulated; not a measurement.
{"material": "amorphous B₀.₇Ge₀.₃O₁.₆₅ on GaN", "family": "amorphous insulators on GaN and silicon carbide", "design": {"channel": "GaN", "host": "B", "guest": "Ge", "share": 0.3, "nitrogen": 0}, "what": "one periodic stack of amorphous B₀.₇Ge₀.₃O₁.₆₅ and GaN(0001), with two interfaces", "formula": "Ga120B34Ge15H18N120O90", "method": "Quenched from the melt with the learned potential PET-MAD, and partly relaxed in r²SCAN with the channel's inner planes held. The barriers use this stack's line-up, HSE06 edges for the channel, and dielectric-dependent PBE0 edges for the vibrating glass. The channel is two mirrored halves, whose backs are capped with hydrogen and face each other across a gap.", "check_against_measurements": {"summary": "Barriers for holes were compared with 18 photoemission values from three groups, mostly of simple oxides on GaN. A change of insulator within one group's values was 0.63 eV off, against 1.03 eV for predicting no change, but among the metal oxides alone it was hardly better than predicting no change. Barriers for electrons failed the same check (1.6 eV off, no better than no change), and oxynitrides, the interface's own dipole and the other properties are unchecked.", "properties": {"barrier for holes": {"bar": "missed, with an error in a change of 0.63 eV, where 0.5 was allowed and predicting no change gives 1.03", "least_change_taken_as_resolved": "0.65 eV"}}, "failed": {"barrier for electrons": "an error in a change of 1.63 eV, against a bar of 0.50 and 1.60 for predicting no change"}}, "known_limit": "Against 12 measured cases on GaN and SiC, ten of this method's conduction edges were within about 0.8 eV, as often high as low. MgO's was about 3 eV too low, and that of an oxide of Al and Ti 1.5 eV too high. So a change in the barrier for electrons between insulators was no better than predicting none.", "caveats": ["By our own rule, a cell is partly crystallised if its cations' strongest Bragg peak is over half a perfect crystal's. Glassy ones have 0.15 to 0.4 of it, and some lie between.", "The hybrid's gaps of these glasses can miss those of real films by about 2 eV either way. Silica's is 9.9 eV against a measured 8.9 (Afanas'ev and Stesmans, 2000), and MgO's barriers on GaN are 2.3 eV for holes and 0.1 for electrons, against a measured 1.2 and 2.8 (Supardan and colleagues, 2019)."], "quench_ps": 14.1, "partly_crystallised": false, "strongest_bragg_peak_of_the_cations": 0.147, "barriers_ev": {"electrons": 2.895, "holes": 2.835}, "r2scan_gap_at_one_k_point_ev": 0.013, "largest_force_left_ev_angstrom": 0.066, "structure_from_learned_potential": {"lattice_angstrom": [[9.567, 5.524, 0.0], [-9.567, 5.524, 0.0], [0.0, 0.0, 48.185]], "sites_fractional": [["Ga", 0.9966, 0.4973, 0.5805], ["Ga", 0.1658, 0.8286, 0.5819], ["Ga", 0.9945, 0.989, 0.5847], ["Ga", 0.1614, 0.3273, 0.5824], ["Ga", 0.3274, 0.662, 0.5822], ["Ga", 0.3271, 0.1597, 0.5829], ["Ga", 0.4993, 0.5034, 0.5809], ["Ga", 0.6646, 0.8312, 0.5811], ["Ga", 0.4929, 0.9922, 0.5847], ["Ga", 0.6656, 0.3328, 0.5832], ["Ga", 0.8342, 0.666, 0.5816], ["Ga", 0.8371, 0.165, 0.5846], ["N", 0.1628, 0.661, 0.5674], ["N", 0.3341, 0.9972, 0.5687], ["N", 0.1602, 0.1582, 0.5696], ["N", 0.3299, 0.4965, 0.5693], ["N", 0.4962, 0.8309, 0.5689], ["N", 0.495, 0.3315, 0.57], ["N", 0.6659, 0.6653, 0.5678], ["N", 0.8321, 0.9966, 0.5693], ["N", 0.6637, 0.1609, 0.5718], ["N", 0.8278, 0.4969, 0.5682], ["N", 0.0024, 0.8304, 0.5683], ["N", 0.9971, 0.3295, 0.5681], ["Ga", 0.1661, 0.6661, 0.5281], ["Ga", 0.3339, 0.9994, 0.5288], ["Ga", 0.1653, 0.1647, 0.5293], ["Ga", 0.3324, 0.4997, 0.5287], ["Ga", 0.4993, 0.8336, 0.5288], ["Ga", 0.4992, 0.3327, 0.5291], ["Ga", 0.6669, 0.6667, 0.5281], ["Ga", 0.8341, 0.0001, 0.5292], ["Ga", 0.6664, 0.1651, 0.53], ["Ga", 0.8324, 0.4998, 0.5284], ["Ga", 0.0008, 0.8337, 0.5286], ["Ga", 0.9994, 0.3324, 0.5285], ["N", 0.0, 0.5, 0.5151], ["N", 0.1667, 0.8333, 0.5151], ["N", 0.0, 0.0, 0.5151], ["N", 0.1667, 0.3333, 0.5151], ["N", 0.3333, 0.6667, 0.5151], ["N", 0.3333, 0.1667, 0.5151], ["N", 0.5, 0.5, 0.5151], ["N", 0.6667, 0.8333, 0.5151], ["N", 0.5, 0.0, 0.5151], ["N", 0.6667, 0.3333, 0.5151], ["N", 0.8333, 0.6667, 0.5151], ["N", 0.8333, 0.1667, 0.5151], ["Ga", 0.0, 0.5, 0.4745], ["Ga", 0.1667, 0.8333, 0.4745], ["Ga", 0.0, 0.0, 0.4745], ["Ga", 0.1667, 0.3333, 0.4745], ["Ga", 0.3333, 0.6667, 0.4745], ["Ga", 0.3333, 0.1667, 0.4745], ["Ga", 0.5, 0.5, 0.4745], ["Ga", 0.6667, 0.8333, 0.4745], ["Ga", 0.5, 0.0, 0.4745], ["Ga", 0.6667, 0.3333, 0.4745], ["Ga", 0.8333, 0.6667, 0.4745], ["Ga", 0.8333, 0.1667, 0.4745], ["N", 0.1667, 0.6667, 0.4612], ["N", 0.3333, 1.0, 0.4612], ["N", 0.1667, 0.1667, 0.4612], ["N", 0.3333, 0.5, 0.4612], ["N", 0.5, 0.8333, 0.4612], ["N", 0.5, 0.3333, 0.4612], ["N", 0.6667, 0.6667, 0.4612], ["N", 0.8333, 1.0, 0.4612], ["N", 0.6667, 0.1667, 0.4612], ["N", 0.8333, 0.5, 0.4612], ["N", 0.0, 0.8333, 0.4612], ["N", 1.0, 0.3333, 0.4612], ["Ga", 0.1667, 0.6667, 0.4206], ["Ga", 0.3333, 1.0, 0.4206], ["Ga", 0.1667, 0.1667, 0.4206], ["Ga", 0.3333, 0.5, 0.4206], ["Ga", 0.5, 0.8333, 0.4206], ["Ga", 0.5, 0.3333, 0.4206], ["Ga", 0.6667, 0.6667, 0.4206], ["Ga", 0.8333, 1.0, 0.4206], ["Ga", 0.6667, 0.1667, 0.4206], ["Ga", 0.8333, 0.5, 0.4206], ["Ga", 0.0, 0.8333, 0.4206], ["Ga", 1.0, 0.3333, 0.4206], ["N", 0.0, 0.5, 0.4073], ["N", 0.1667, 0.8333, 0.4073], ["N", 0.0, 0.0, 0.4073], ["N", 0.1667, 0.3333, 0.4073], ["N", 0.3333, 0.6667, 0.4073], ["N", 0.3333, 0.1667, 0.4073], ["N", 0.5, 0.5, 0.4073], ["N", 0.6667, 0.8333, 0.4073], ["N", 0.5, 0.0, 0.4073], ["N", 0.6667, 0.3333, 0.4073], ["N", 0.8333, 0.6667, 0.4073], ["N", 0.8333, 0.1667, 0.4073], ["Ga", 0.0, 0.5, 0.3667], ["Ga", 0.1667, 0.8333, 0.3667], ["Ga", 0.0, 0.0, 0.3667], ["Ga", 0.1667, 0.3333, 0.3667], ["Ga", 0.3333, 0.6667, 0.3667], ["Ga", 0.3333, 0.1667, 0.3667], ["Ga", 0.5, 0.5, 0.3667], ["Ga", 0.6667, 0.8333, 0.3667], ["Ga", 0.5, 0.0, 0.3667], ["Ga", 0.6667, 0.3333, 0.3667], ["Ga", 0.8333, 0.6667, 0.3667], ["Ga", 0.8333, 0.1667, 0.3667], ["N", 0.1667, 0.6667, 0.3534], ["N", 0.3333, 1.0, 0.3534], ["N", 0.1667, 0.1667, 0.3534], ["N", 0.3333, 0.5, 0.3534], ["N", 0.5, 0.8333, 0.3534], ["N", 0.5, 0.3333, 0.3534], ["N", 0.6667, 0.6667, 0.3534], ["N", 0.8333, 1.0, 0.3534], ["N", 0.6667, 0.1667, 0.3534], ["N", 0.8333, 0.5, 0.3534], ["N", 0.0, 0.8333, 0.3534], ["N", 1.0, 0.3333, 0.3534], ["H", 0.3333, 1.0, 0.3322], ["H", 0.1667, 0.1667, 0.3322], ["H", 0.3333, 0.5, 0.3322], ["H", 0.5, 0.8333, 0.3322], ["H", 0.6667, 0.6667, 0.3322], ["H", 0.6667, 0.1667, 0.3322], ["H", 0.8333, 0.5, 0.3322], ["H", 0.0, 0.8333, 0.3322], ["H", 1.0, 0.3333, 0.3322], ["Ga", 0.0021, 0.4968, 0.9997], ["Ga", 0.1562, 0.8268, 0.9998], ["Ga", 0.9983, 0.0057, 0.0017], ["Ga", 0.1823, 0.3285, 0.9966], ["Ga", 0.3238, 0.6642, 0.9988], ["Ga", 0.3468, 0.1622, 0.9992], ["Ga", 0.5004, 0.4955, 0.9978], ["Ga", 0.6634, 0.8259, 0.002], ["Ga", 0.5063, 0.0094, 0.9971], ["Ga", 0.6754, 0.3362, 0.0006], ["Ga", 0.833, 0.6668, 0.0037], ["Ga", 0.8259, 0.1485, 0.9982], ["N", 0.1619, 0.6654, 0.0144], ["N", 0.3274, 0.9869, 0.0136], ["N", 0.1766, 0.1634, 0.0127], ["N", 0.3357, 0.5024, 0.0123], ["N", 0.4946, 0.8307, 0.0114], ["N", 0.5051, 0.3336, 0.0131], ["N", 0.6632, 0.6608, 0.015], ["N", 0.827, 0.9912, 0.0155], ["N", 0.6711, 0.1681, 0.0141], ["N", 0.8391, 0.5021, 0.0141], ["N", 0.9971, 0.8381, 0.0145], ["N", 0.0027, 0.3235, 0.01], ["Ga", 0.1664, 0.667, 0.0539], ["Ga", 0.3327, 0.9979, 0.0533], ["Ga", 0.1691, 0.1672, 0.0533], ["Ga", 0.3339, 0.5006, 0.0527], ["Ga", 0.4981, 0.8333, 0.0526], ["Ga", 0.5006, 0.3338, 0.0533], ["Ga", 0.6654, 0.6656, 0.0545], ["Ga", 0.8324, 0.9994, 0.0547], ["Ga", 0.6669, 0.166, 0.0536], ["Ga", 0.8343, 0.4995, 0.0541], ["Ga", 0.0006, 0.8348, 0.0543], ["Ga", 0.0006, 0.3312, 0.052], ["N", 0.0, 0.5, 0.0672], ["N", 0.1667, 0.8333, 0.0672], ["N", 0.0, 0.0, 0.0672], ["N", 0.1667, 0.3333, 0.0672], ["N", 0.3333, 0.6667, 0.0672], ["N", 0.3333, 0.1667, 0.0672], ["N", 0.5, 0.5, 0.0672], ["N", 0.6667, 0.8333, 0.0672], ["N", 0.5, 0.0, 0.0672], ["N", 0.6667, 0.3333, 0.0672], ["N", 0.8333, 0.6667, 0.0672], ["N", 0.8333, 0.1667, 0.0672], ["Ga", 0.0, 0.5, 0.1078], ["Ga", 0.1667, 0.8333, 0.1078], ["Ga", 0.0, 0.0, 0.1078], ["Ga", 0.1667, 0.3333, 0.1078], ["Ga", 0.3333, 0.6667, 0.1078], ["Ga", 0.3333, 0.1667, 0.1078], ["Ga", 0.5, 0.5, 0.1078], ["Ga", 0.6667, 0.8333, 0.1078], ["Ga", 0.5, 0.0, 0.1078], ["Ga", 0.6667, 0.3333, 0.1078], ["Ga", 0.8333, 0.6667, 0.1078], ["Ga", 0.8333, 0.1667, 0.1078], ["N", 0.1667, 0.6667, 0.1211], ["N", 0.3333, 1.0, 0.1211], ["N", 0.1667, 0.1667, 0.1211], ["N", 0.3333, 0.5, 0.1211], ["N", 0.5, 0.8333, 0.1211], ["N", 0.5, 0.3333, 0.1211], ["N", 0.6667, 0.6667, 0.1211], ["N", 0.8333, 1.0, 0.1211], ["N", 0.6667, 0.1667, 0.1211], ["N", 0.8333, 0.5, 0.1211], ["N", 0.0, 0.8333, 0.1211], ["N", 1.0, 0.3333, 0.1211], ["Ga", 0.1667, 0.6667, 0.1617], ["Ga", 0.3333, 1.0, 0.1617], ["Ga", 0.1667, 0.1667, 0.1617], ["Ga", 0.3333, 0.5, 0.1617], ["Ga", 0.5, 0.8333, 0.1617], ["Ga", 0.5, 0.3333, 0.1617], ["Ga", 0.6667, 0.6667, 0.1617], ["Ga", 0.8333, 1.0, 0.1617], ["Ga", 0.6667, 0.1667, 0.1617], ["Ga", 0.8333, 0.5, 0.1617], ["Ga", 0.0, 0.8333, 0.1617], ["Ga", 1.0, 0.3333, 0.1617], ["N", 0.0, 0.5, 0.175], ["N", 0.1667, 0.8333, 0.175], ["N", 0.0, 0.0, 0.175], ["N", 0.1667, 0.3333, 0.175], ["N", 0.3333, 0.6667, 0.175], ["N", 0.3333, 0.1667, 0.175], ["N", 0.5, 0.5, 0.175], ["N", 0.6667, 0.8333, 0.175], ["N", 0.5, 0.0, 0.175], ["N", 0.6667, 0.3333, 0.175], ["N", 0.8333, 0.6667, 0.175], ["N", 0.8333, 0.1667, 0.175], ["Ga", 0.0, 0.5, 0.2156], ["Ga", 0.1667, 0.8333, 0.2156], ["Ga", 0.0, 0.0, 0.2156], ["Ga", 0.1667, 0.3333, 0.2156], ["Ga", 0.3333, 0.6667, 0.2156], ["Ga", 0.3333, 0.1667, 0.2156], ["Ga", 0.5, 0.5, 0.2156], ["Ga", 0.6667, 0.8333, 0.2156], ["Ga", 0.5, 0.0, 0.2156], ["Ga", 0.6667, 0.3333, 0.2156], ["Ga", 0.8333, 0.6667, 0.2156], ["Ga", 0.8333, 0.1667, 0.2156], ["N", 0.1667, 0.6667, 0.2289], ["N", 0.3333, 1.0, 0.2289], ["N", 0.1667, 0.1667, 0.2289], ["N", 0.3333, 0.5, 0.2289], ["N", 0.5, 0.8333, 0.2289], ["N", 0.5, 0.3333, 0.2289], ["N", 0.6667, 0.6667, 0.2289], ["N", 0.8333, 1.0, 0.2289], ["N", 0.6667, 0.1667, 0.2289], ["N", 0.8333, 0.5, 0.2289], ["N", 0.0, 0.8333, 0.2289], ["N", 1.0, 0.3333, 0.2289], ["H", 0.3333, 1.0, 0.2501], ["H", 0.1667, 0.1667, 0.2501], ["H", 0.3333, 0.5, 0.2501], ["H", 0.5, 0.8333, 0.2501], ["H", 0.6667, 0.6667, 0.2501], ["H", 0.6667, 0.1667, 0.2501], ["H", 0.8333, 0.5, 0.2501], ["H", 0.0, 0.8333, 0.2501], ["H", 1.0, 0.3333, 0.2501], ["O", 0.031, 0.1611, 0.6693], ["Ge", 0.3711, 0.8322, 0.7379], ["O", 0.1241, 0.2726, 0.8148], ["O", 0.3158, 0.6771, 0.6196], ["O", 0.2234, 0.8399, 0.7493], ["O", 0.4977, 0.3746, 0.7814], ["B", 0.6934, 0.1429, 0.8516], ["B", 0.3753, 0.8058, 0.6806], ["O", 0.0021, 0.0743, 0.715], ["B", 0.012, 0.1741, 0.6967], ["O", 0.7773, 0.8818, 0.7051], ["O", 0.589, 0.5367, 0.9627], ["O", 0.2688, 0.5262, 0.7906], ["O", 0.5747, 0.6945, 0.6617], ["O", 0.2953, 0.3426, 0.9056], ["O", 0.8796, 0.0112, 0.8315], ["O", 0.9553, 0.4634, 0.6166], ["O", 0.5974, 0.028, 0.837], ["O", 0.7189, 0.6782, 0.923], ["O", 0.44, 0.5822, 0.9299], ["O", 0.5017, 0.9035, 0.6715], ["O", 0.3495, 0.7479, 0.7062], ["O", 0.6679, 0.1705, 0.8781], ["B", 0.5097, 0.4531, 0.6385], ["O", 0.5222, 0.5626, 0.621], ["O", 0.777, 0.1874, 0.6901], ["B", 0.6449, 0.645, 0.8185], ["O", 0.8192, 0.237, 0.8404], ["Ge", 0.5629, 0.2317, 0.9448], ["B", 0.9999, 0.4865, 0.6427], ["O", 0.8938, 0.8483, 0.8015], ["O", 0.3726, 0.1654, 0.6668], ["O", 0.2804, 0.0951, 0.8747], ["O", 0.6892, 0.2892, 0.777], ["O", 0.4485, 0.9632, 0.8872], ["O", 0.9763, 0.7211, 0.8286], ["O", 0.3231, 0.5121, 0.8478], ["B", 0.3005, 0.0589, 0.6846], ["O", 0.6936, 0.7784, 0.8293], ["O", 0.8433, 0.6931, 0.9648], ["B", 0.9743, 0.7517, 0.95], ["B", 0.2761, 0.6421, 0.7792], ["O", 0.6401, 0.8162, 0.6187], ["B", 0.4682, 0.6853, 0.9117], ["O", 0.9852, 0.3586, 0.8894], ["O", 0.6835, 0.5576, 0.8313], ["O", 0.4954, 0.3181, 0.9258], ["B", 0.6694, 0.3831, 0.6459], ["O", 0.9669, 0.8453, 0.7149], ["B", 0.531, 0.9846, 0.6479], ["O", 0.6175, 0.4684, 0.6544], ["O", 0.6341, 0.1175, 0.6492], ["B", 0.8218, 0.8804, 0.8207], ["O", 0.3868, 0.7239, 0.7623], ["B", 0.5631, 0.0833, 0.8959], ["O", 0.4431, 0.1174, 0.9704], ["B", 0.9155, 0.9359, 0.7117], ["O", 0.6561, 0.5939, 0.7042], ["Ge", 0.1999, 0.1753, 0.8928], ["O", 0.391, 0.334, 0.6343], ["B", 0.7163, 0.2162, 0.6685], ["O", 0.712, 0.338, 0.9635], ["O", 0.0038, 0.282, 0.7091], ["O", 0.0934, 0.7479, 0.6956], ["B", 0.8909, 0.8087, 0.6325], ["O", 0.318, 0.3417, 0.9677], ["O", 0.3682, 0.7454, 0.8446], ["O", 0.0973, 0.8128, 0.9632], ["O", 0.3108, 0.9638, 0.8382], ["O", 0.1421, 0.5371, 0.9214], ["B", 0.0558, 0.4015, 0.9138], ["O", 0.8144, 0.014, 0.9216], ["B", 0.703, 0.6656, 0.9522], ["B", 0.2491, 0.0353, 0.8485], ["O", 0.1714, 0.6712, 0.7852], ["O", 0.9681, 0.9386, 0.6213], ["O", 0.6432, 0.3318, 0.6201], ["B", 0.2923, 0.7834, 0.6272], ["Ge", 0.0144, 0.2507, 0.6406], ["O", 0.3069, 0.106, 0.6193], ["B", 0.8794, 0.2779, 0.7087], ["O", 0.4436, 0.6685, 0.884], ["O", 0.279, 0.649, 0.962], ["Ge", 0.9314, 0.3934, 0.8581], ["O", 0.447, 0.9333, 0.6246], ["B", 0.9774, 0.7903, 0.8046], ["O", 0.5799, 0.1149, 0.9233], ["B", 0.151, 0.7706, 0.7725], ["Ge", 0.7209, 0.737, 0.6825], ["Ge", 0.6692, 0.9176, 0.9427], ["O", 0.8317, 0.6848, 0.6187], ["O", 0.155, 0.0419, 0.8309], ["O", 0.7357, 0.5115, 0.7412], ["Ge", 0.5656, 0.2839, 0.8017], ["O", 0.8351, 0.7216, 0.8799], ["Ge", 0.4312, 0.9211, 0.852], ["B", 0.6462, 0.5537, 0.7309], ["O", 0.1594, 0.3174, 0.6196], ["B", 0.1515, 0.5713, 0.9497], ["O", 0.0968, 0.0716, 0.9209], ["O", 0.0199, 0.3945, 0.6579], ["O", 0.2627, 0.763, 0.6622], ["B", 0.485, 0.0918, 0.7213], ["O", 0.0668, 0.4869, 0.8349], ["O", 0.0772, 0.1797, 0.8703], ["O", 0.6653, 0.021, 0.9704], ["B", 0.3521, 0.1966, 0.6401], ["O", 0.5486, 0.5539, 0.7484], ["O", 0.9747, 0.102, 0.9709], ["Ge", 0.0576, 0.1265, 0.8359], ["O", 0.691, 0.7936, 0.9637], ["O", 0.8632, 0.1505, 0.6214], ["O", 0.1902, 0.808, 0.6183], ["B", 0.3788, 0.643, 0.8593], ["B", 0.5354, 0.5084, 0.7752], ["O", 0.8463, 0.486, 0.8656], ["O", 0.8689, 0.7979, 0.6614], ["O", 0.5658, 0.6081, 0.7956], ["B", 0.8377, 0.7128, 0.9083], ["B", 0.0739, 0.8594, 0.6988], ["O", 0.5279, 0.8218, 0.9216], ["O", 0.1597, 0.9818, 0.6847], ["Ge", 0.1926, 0.4498, 0.822], ["O", 0.5102, 0.0054, 0.738], ["O", 0.9607, 0.7461, 0.9217], ["O", 0.858, 0.3529, 0.7285], ["Ge", 0.4092, 0.412, 0.9353], ["O", 0.0576, 0.8045, 0.7825], ["O", 0.3715, 0.0251, 0.704], ["O", 0.0397, 0.3006, 0.933], ["B", 0.5823, 0.6997, 0.6333], ["Ge", 0.7091, 0.3433, 0.7424], ["O", 0.734, 0.347, 0.6659], ["O", 0.026, 0.5185, 0.9628], ["Ge", 0.9829, 0.1229, 0.9347], ["B", 0.1191, 0.7008, 0.6717], ["O", 0.5597, 0.2324, 0.7225], ["Ge", 0.8381, 0.6256, 0.8516], ["O", 0.0168, 0.6019, 0.6571]]}, "structure_after_r2scan": {"lattice_angstrom": [[9.567, 5.524, 0.0], [-9.567, 5.524, 0.0], [0.0, 0.0, 48.185]], "sites_fractional": [["Ga", 0.999, 0.501, 0.5803], ["Ga", 0.1692, 0.8333, 0.5818], ["Ga", 0.9988, 0.9957, 0.5836], ["Ga", 0.1628, 0.3293, 0.5826], ["Ga", 0.3308, 0.6677, 0.5827], ["Ga", 0.3304, 0.1641, 0.5826], ["Ga", 0.5012, 0.5064, 0.5815], ["Ga", 0.6675, 0.8359, 0.5813], ["Ga", 0.496, 0.9972, 0.584], ["Ga", 0.6681, 0.3386, 0.5828], ["Ga", 0.8361, 0.6686, 0.582], ["Ga", 0.8373, 0.1684, 0.5843], ["N", 0.1658, 0.6651, 0.5676], ["N", 0.3362, 0.001, 0.5685], ["N", 0.1636, 0.1623, 0.5691], ["N", 0.331, 0.5, 0.5701], ["N", 0.4988, 0.8347, 0.569], ["N", 0.4971, 0.3354, 0.5696], ["N", 0.6677, 0.6684, 0.5683], ["N", 0.835, 0.0014, 0.5692], ["N", 0.6652, 0.1662, 0.5718], ["N", 0.8315, 0.5016, 0.5679], ["N", 0.0044, 0.8331, 0.5683], ["N", 0.9987, 0.3328, 0.5683], ["Ga", 0.1666, 0.6666, 0.528], ["Ga", 0.3341, 0.0001, 0.5286], ["Ga", 0.166, 0.1655, 0.5289], ["Ga", 0.3326, 0.5, 0.5289], ["Ga", 0.4996, 0.8339, 0.5287], ["Ga", 0.4993, 0.3334, 0.5289], ["Ga", 0.6672, 0.667, 0.5282], ["Ga", 0.8341, 0.0007, 0.5289], ["Ga", 0.6663, 0.1661, 0.5297], ["Ga", 0.833, 0.5004, 0.5281], ["Ga", 0.0009, 0.8337, 0.5284], ["Ga", 0.9996, 0.3328, 0.5284], ["N", 0.0, 0.5, 0.5151], ["N", 0.1667, 0.8333, 0.5151], ["N", 0.0, 0.0, 0.5151], ["N", 0.1667, 0.3333, 0.5151], ["N", 0.3333, 0.6667, 0.5151], ["N", 0.3333, 0.1667, 0.5151], ["N", 0.5, 0.5, 0.5151], ["N", 0.6667, 0.8333, 0.5151], ["N", 0.5, 0.0, 0.5151], ["N", 0.6667, 0.3333, 0.5151], ["N", 0.8333, 0.6667, 0.5151], ["N", 0.8333, 0.1667, 0.5151], ["Ga", 0.0, 0.5, 0.4745], ["Ga", 0.1667, 0.8333, 0.4745], ["Ga", 0.0, 0.0, 0.4745], ["Ga", 0.1667, 0.3333, 0.4745], ["Ga", 0.3333, 0.6667, 0.4745], ["Ga", 0.3333, 0.1667, 0.4745], ["Ga", 0.5, 0.5, 0.4745], ["Ga", 0.6667, 0.8333, 0.4745], ["Ga", 0.5, 0.0, 0.4745], ["Ga", 0.6667, 0.3333, 0.4745], ["Ga", 0.8333, 0.6667, 0.4745], ["Ga", 0.8333, 0.1667, 0.4745], ["N", 0.1667, 0.6667, 0.4612], ["N", 0.3333, 1.0, 0.4612], ["N", 0.1667, 0.1667, 0.4612], ["N", 0.3333, 0.5, 0.4612], ["N", 0.5, 0.8333, 0.4612], ["N", 0.5, 0.3333, 0.4612], ["N", 0.6667, 0.6667, 0.4612], ["N", 0.8333, 1.0, 0.4612], ["N", 0.6667, 0.1667, 0.4612], ["N", 0.8333, 0.5, 0.4612], ["N", 0.0, 0.8333, 0.4612], ["N", 1.0, 0.3333, 0.4612], ["Ga", 0.1667, 0.6667, 0.4206], ["Ga", 0.3333, 1.0, 0.4206], ["Ga", 0.1667, 0.1667, 0.4206], ["Ga", 0.3333, 0.5, 0.4206], ["Ga", 0.5, 0.8333, 0.4206], ["Ga", 0.5, 0.3333, 0.4206], ["Ga", 0.6667, 0.6667, 0.4206], ["Ga", 0.8333, 1.0, 0.4206], ["Ga", 0.6667, 0.1667, 0.4206], ["Ga", 0.8333, 0.5, 0.4206], ["Ga", 0.0, 0.8333, 0.4206], ["Ga", 1.0, 0.3333, 0.4206], ["N", 0.0, 0.5, 0.4073], ["N", 0.1667, 0.8333, 0.4073], ["N", 0.0, 0.0, 0.4073], ["N", 0.1667, 0.3333, 0.4073], ["N", 0.3333, 0.6667, 0.4073], ["N", 0.3333, 0.1667, 0.4073], ["N", 0.5, 0.5, 0.4073], ["N", 0.6667, 0.8333, 0.4073], ["N", 0.5, 0.0, 0.4073], ["N", 0.6667, 0.3333, 0.4073], ["N", 0.8333, 0.6667, 0.4073], ["N", 0.8333, 0.1667, 0.4073], ["Ga", 0.0, 0.5, 0.3667], ["Ga", 0.1667, 0.8333, 0.3667], ["Ga", 0.0, 0.0, 0.3667], ["Ga", 0.1667, 0.3333, 0.3667], ["Ga", 0.3333, 0.6667, 0.3667], ["Ga", 0.3333, 0.1667, 0.3667], ["Ga", 0.5, 0.5, 0.3667], ["Ga", 0.6667, 0.8333, 0.3667], ["Ga", 0.5, 0.0, 0.3667], ["Ga", 0.6667, 0.3333, 0.3667], ["Ga", 0.8333, 0.6667, 0.3667], ["Ga", 0.8333, 0.1667, 0.3667], ["N", 0.1667, 0.6667, 0.3534], ["N", 0.3333, 1.0, 0.3534], ["N", 0.1667, 0.1667, 0.3534], ["N", 0.3333, 0.5, 0.3534], ["N", 0.5, 0.8333, 0.3534], ["N", 0.5, 0.3333, 0.3534], ["N", 0.6667, 0.6667, 0.3534], ["N", 0.8333, 1.0, 0.3534], ["N", 0.6667, 0.1667, 0.3534], ["N", 0.8333, 0.5, 0.3534], ["N", 0.0, 0.8333, 0.3534], ["N", 1.0, 0.3333, 0.3534], ["H", 0.3333, 1.0, 0.3322], ["H", 0.1667, 0.1667, 0.3322], ["H", 0.3333, 0.5, 0.3322], ["H", 0.5, 0.8333, 0.3322], ["H", 0.6667, 0.6667, 0.3322], ["H", 0.6667, 0.1667, 0.3322], ["H", 0.8333, 0.5, 0.3322], ["H", 0.0, 0.8333, 0.3322], ["H", 1.0, 0.3333, 0.3322], ["Ga", 0.0019, 0.4981, 0.9998], ["Ga", 0.1567, 0.8293, 0.9996], ["Ga", 0.0019, 0.0106, 0.0013], ["Ga", 0.1829, 0.3307, 0.9964], ["Ga", 0.3257, 0.6673, 0.999], ["Ga", 0.3479, 0.1633, 0.9995], ["Ga", 0.4976, 0.4965, 0.9975], ["Ga", 0.666, 0.8292, 0.0017], ["Ga", 0.5074, 0.0142, 0.9973], ["Ga", 0.6761, 0.3397, 0.0009], ["Ga", 0.834, 0.6696, 0.0033], ["Ga", 0.8255, 0.1526, 0.9984], ["N", 0.1621, 0.6676, 0.0143], ["N", 0.3278, 0.9883, 0.0137], ["N", 0.1797, 0.1672, 0.0128], ["N", 0.3351, 0.5059, 0.0127], ["N", 0.4971, 0.8351, 0.0108], ["N", 0.5053, 0.3363, 0.013], ["N", 0.6632, 0.6624, 0.0146], ["N", 0.8301, 0.9951, 0.015], ["N", 0.6707, 0.1711, 0.0143], ["N", 0.8404, 0.5054, 0.0141], ["N", 0.9977, 0.8409, 0.0142], ["N", 0.0027, 0.3255, 0.0099], ["Ga", 0.1664, 0.6673, 0.054], ["Ga", 0.3325, 0.998, 0.0535], ["Ga", 0.1694, 0.1676, 0.0533], ["Ga", 0.3337, 0.5009, 0.053], ["Ga", 0.4986, 0.834, 0.0526], ["Ga", 0.5005, 0.3342, 0.0534], ["Ga", 0.6653, 0.6655, 0.0543], ["Ga", 0.8328, 0.9997, 0.0545], ["Ga", 0.6668, 0.1666, 0.0539], ["Ga", 0.8344, 0.5001, 0.0542], ["Ga", 0.0006, 0.8351, 0.0543], ["Ga", 0.0006, 0.3314, 0.0521], ["N", 0.0, 0.5, 0.0672], ["N", 0.1667, 0.8333, 0.0672], ["N", 0.0, 0.0, 0.0672], ["N", 0.1667, 0.3333, 0.0672], ["N", 0.3333, 0.6667, 0.0672], ["N", 0.3333, 0.1667, 0.0672], ["N", 0.5, 0.5, 0.0672], ["N", 0.6667, 0.8333, 0.0672], ["N", 0.5, 0.0, 0.0672], ["N", 0.6667, 0.3333, 0.0672], ["N", 0.8333, 0.6667, 0.0672], ["N", 0.8333, 0.1667, 0.0672], ["Ga", 0.0, 0.5, 0.1078], ["Ga", 0.1667, 0.8333, 0.1078], ["Ga", 0.0, 0.0, 0.1078], ["Ga", 0.1667, 0.3333, 0.1078], ["Ga", 0.3333, 0.6667, 0.1078], ["Ga", 0.3333, 0.1667, 0.1078], ["Ga", 0.5, 0.5, 0.1078], ["Ga", 0.6667, 0.8333, 0.1078], ["Ga", 0.5, 0.0, 0.1078], ["Ga", 0.6667, 0.3333, 0.1078], ["Ga", 0.8333, 0.6667, 0.1078], ["Ga", 0.8333, 0.1667, 0.1078], ["N", 0.1667, 0.6667, 0.1211], ["N", 0.3333, 1.0, 0.1211], ["N", 0.1667, 0.1667, 0.1211], ["N", 0.3333, 0.5, 0.1211], ["N", 0.5, 0.8333, 0.1211], ["N", 0.5, 0.3333, 0.1211], ["N", 0.6667, 0.6667, 0.1211], ["N", 0.8333, 1.0, 0.1211], ["N", 0.6667, 0.1667, 0.1211], ["N", 0.8333, 0.5, 0.1211], ["N", 0.0, 0.8333, 0.1211], ["N", 1.0, 0.3333, 0.1211], ["Ga", 0.1667, 0.6667, 0.1617], ["Ga", 0.3333, 1.0, 0.1617], ["Ga", 0.1667, 0.1667, 0.1617], ["Ga", 0.3333, 0.5, 0.1617], ["Ga", 0.5, 0.8333, 0.1617], ["Ga", 0.5, 0.3333, 0.1617], ["Ga", 0.6667, 0.6667, 0.1617], ["Ga", 0.8333, 1.0, 0.1617], ["Ga", 0.6667, 0.1667, 0.1617], ["Ga", 0.8333, 0.5, 0.1617], ["Ga", 0.0, 0.8333, 0.1617], ["Ga", 1.0, 0.3333, 0.1617], ["N", 0.0, 0.5, 0.175], ["N", 0.1667, 0.8333, 0.175], ["N", 0.0, 0.0, 0.175], ["N", 0.1667, 0.3333, 0.175], ["N", 0.3333, 0.6667, 0.175], ["N", 0.3333, 0.1667, 0.175], ["N", 0.5, 0.5, 0.175], ["N", 0.6667, 0.8333, 0.175], ["N", 0.5, 0.0, 0.175], ["N", 0.6667, 0.3333, 0.175], ["N", 0.8333, 0.6667, 0.175], ["N", 0.8333, 0.1667, 0.175], ["Ga", 0.0, 0.5, 0.2156], ["Ga", 0.1667, 0.8333, 0.2156], ["Ga", 0.0, 0.0, 0.2156], ["Ga", 0.1667, 0.3333, 0.2156], ["Ga", 0.3333, 0.6667, 0.2156], ["Ga", 0.3333, 0.1667, 0.2156], ["Ga", 0.5, 0.5, 0.2156], ["Ga", 0.6667, 0.8333, 0.2156], ["Ga", 0.5, 0.0, 0.2156], ["Ga", 0.6667, 0.3333, 0.2156], ["Ga", 0.8333, 0.6667, 0.2156], ["Ga", 0.8333, 0.1667, 0.2156], ["N", 0.1667, 0.6667, 0.2289], ["N", 0.3333, 1.0, 0.2289], ["N", 0.1667, 0.1667, 0.2289], ["N", 0.3333, 0.5, 0.2289], ["N", 0.5, 0.8333, 0.2289], ["N", 0.5, 0.3333, 0.2289], ["N", 0.6667, 0.6667, 0.2289], ["N", 0.8333, 1.0, 0.2289], ["N", 0.6667, 0.1667, 0.2289], ["N", 0.8333, 0.5, 0.2289], ["N", 0.0, 0.8333, 0.2289], ["N", 1.0, 0.3333, 0.2289], ["H", 0.3333, 1.0, 0.2501], ["H", 0.1667, 0.1667, 0.2501], ["H", 0.3333, 0.5, 0.2501], ["H", 0.5, 0.8333, 0.2501], ["H", 0.6667, 0.6667, 0.2501], ["H", 0.6667, 0.1667, 0.2501], ["H", 0.8333, 0.5, 0.2501], ["H", 0.0, 0.8333, 0.2501], ["H", 1.0, 0.3333, 0.2501], ["O", 0.0096, 0.164, 0.6702], ["Ge", 0.3818, 0.8648, 0.7394], ["O", 0.1328, 0.3012, 0.8145], ["O", 0.3227, 0.6923, 0.62], ["O", 0.2331, 0.8719, 0.7498], ["O", 0.5057, 0.4247, 0.7794], ["B", 0.6946, 0.1611, 0.8509], ["B", 0.3915, 0.8372, 0.6816], ["O", 0.0126, 0.1018, 0.7165], ["B", 0.0009, 0.1886, 0.6976], ["O", 0.7938, 0.9079, 0.7048], ["O", 0.5883, 0.5456, 0.9616], ["O", 0.2795, 0.5619, 0.7924], ["O", 0.5917, 0.7207, 0.6629], ["O", 0.3169, 0.3792, 0.9052], ["O", 0.8931, 0.0428, 0.8348], ["O", 0.9715, 0.4925, 0.6168], ["O", 0.5971, 0.0482, 0.8361], ["O", 0.7201, 0.6868, 0.9224], ["O", 0.4456, 0.6078, 0.9313], ["O", 0.517, 0.934, 0.6718], ["O", 0.3648, 0.7831, 0.7073], ["O", 0.6724, 0.1858, 0.8779], ["B", 0.5108, 0.4733, 0.6383], ["O", 0.5273, 0.586, 0.6218], ["O", 0.7518, 0.2071, 0.6917], ["B", 0.6579, 0.6835, 0.8184], ["O", 0.8183, 0.2581, 0.8392], ["Ge", 0.5627, 0.2399, 0.945], ["B", 0.0149, 0.5074, 0.6431], ["O", 0.9052, 0.8822, 0.8037], ["O", 0.3737, 0.1988, 0.6664], ["O", 0.3048, 0.1342, 0.873], ["O", 0.6694, 0.31, 0.7826], ["O", 0.4504, 0.9817, 0.8873], ["O", 0.9855, 0.7482, 0.8288], ["O", 0.3302, 0.5341, 0.8485], ["B", 0.3067, 0.0911, 0.6844], ["O", 0.7051, 0.811, 0.8315], ["O", 0.8432, 0.6955, 0.9642], ["B", 0.975, 0.7579, 0.9497], ["B", 0.2883, 0.6787, 0.7812], ["O", 0.6543, 0.8365, 0.6191], ["B", 0.4783, 0.7094, 0.9124], ["O", 0.9771, 0.3713, 0.8896], ["O", 0.6937, 0.5892, 0.8291], ["O", 0.49, 0.3227, 0.9265], ["B", 0.6791, 0.4177, 0.6453], ["O", 0.984, 0.8737, 0.716], ["B", 0.5359, 0.0116, 0.6482], ["O", 0.6116, 0.4855, 0.6557], ["O", 0.6222, 0.1502, 0.6488], ["B", 0.8345, 0.9137, 0.8234], ["O", 0.3979, 0.7562, 0.7634], ["B", 0.568, 0.0992, 0.8959], ["O", 0.445, 0.1208, 0.9704], ["B", 0.9309, 0.9628, 0.7129], ["O", 0.7025, 0.6211, 0.7043], ["Ge", 0.2258, 0.2121, 0.8923], ["O", 0.397, 0.3542, 0.6307], ["B", 0.7093, 0.2448, 0.6686], ["O", 0.7112, 0.3486, 0.9637], ["O", 0.981, 0.2914, 0.7086], ["O", 0.1084, 0.7759, 0.6955], ["B", 0.9012, 0.8238, 0.6327], ["O", 0.3233, 0.36, 0.9676], ["O", 0.3713, 0.765, 0.8454], ["O", 0.0975, 0.8142, 0.9629], ["O", 0.3147, 0.985, 0.8377], ["O", 0.1417, 0.5472, 0.921], ["B", 0.0545, 0.4108, 0.9132], ["O", 0.8332, 0.0193, 0.921], ["B", 0.7067, 0.6757, 0.9517], ["B", 0.2617, 0.0648, 0.8479], ["O", 0.1879, 0.7132, 0.7875], ["O", 0.9777, 0.9515, 0.6204], ["O", 0.6618, 0.3854, 0.6183], ["B", 0.3069, 0.804, 0.6282], ["Ge", 0.0048, 0.2554, 0.6409], ["O", 0.3168, 0.1213, 0.6194], ["B", 0.8545, 0.2812, 0.7116], ["O", 0.4517, 0.6904, 0.8847], ["O", 0.2763, 0.6564, 0.9621], ["Ge", 0.9299, 0.4102, 0.858], ["O", 0.4546, 0.9478, 0.6247], ["B", 0.9892, 0.8245, 0.8058], ["O", 0.5893, 0.1305, 0.9232], ["B", 0.164, 0.8082, 0.7739], ["Ge", 0.7389, 0.7612, 0.6832], ["Ge", 0.6873, 0.9342, 0.9424], ["O", 0.8409, 0.6995, 0.6189], ["O", 0.166, 0.0715, 0.8307], ["O", 0.7542, 0.5346, 0.7443], ["Ge", 0.5524, 0.3335, 0.8047], ["O", 0.8387, 0.7402, 0.8795], ["Ge", 0.4332, 0.9413, 0.852], ["B", 0.681, 0.5905, 0.7317], ["O", 0.1457, 0.2999, 0.6195], ["B", 0.1502, 0.5776, 0.9492], ["O", 0.1229, 0.0988, 0.9193], ["O", 0.0307, 0.4097, 0.657], ["O", 0.279, 0.789, 0.6625], ["B", 0.4859, 0.1256, 0.7226], ["O", 0.0701, 0.5084, 0.836], ["O", 0.1022, 0.2203, 0.8705], ["O", 0.681, 0.0371, 0.9698], ["B", 0.3569, 0.2186, 0.639], ["O", 0.5905, 0.6133, 0.7474], ["O", 0.9931, 0.1111, 0.97], ["Ge", 0.0726, 0.1592, 0.8367], ["O", 0.6983, 0.803, 0.9633], ["O", 0.8506, 0.1655, 0.6219], ["O", 0.2002, 0.822, 0.6183], ["B", 0.3849, 0.6646, 0.8603], ["B", 0.5572, 0.5627, 0.7741], ["O", 0.8418, 0.502, 0.8638], ["O", 0.8832, 0.8168, 0.6613], ["O", 0.5838, 0.6582, 0.7949], ["B", 0.8404, 0.7269, 0.9078], ["B", 0.0877, 0.8868, 0.6989], ["O", 0.5448, 0.8479, 0.9212], ["O", 0.1669, 0.007, 0.6837], ["Ge", 0.1993, 0.477, 0.823], ["O", 0.516, 0.0401, 0.7386], ["O", 0.9634, 0.7613, 0.9213], ["O", 0.834, 0.3355, 0.7352], ["Ge", 0.4231, 0.4369, 0.9362], ["O", 0.0705, 0.8435, 0.7834], ["O", 0.3809, 0.0609, 0.7035], ["O", 0.045, 0.31, 0.9316], ["B", 0.5946, 0.7224, 0.6345], ["Ge", 0.6997, 0.3585, 0.7476], ["O", 0.7481, 0.3811, 0.6643], ["O", 0.0258, 0.5228, 0.9628], ["Ge", 0.0006, 0.1356, 0.934], ["B", 0.1352, 0.7253, 0.6724], ["O", 0.5514, 0.2656, 0.7263], ["Ge", 0.8445, 0.6486, 0.8509], ["O", 0.0355, 0.6213, 0.6584]]}, "definitions": "The barrier for holes is the channel's valence edge less the insulator's, and that for electrons is the insulator's conduction edge less the channel's. By our own rule, the glass's valence edge passes over one filled level for every 20 anions, which in oxides usually puts it 0.2 to 0.7 eV under the highest, and with nitrogen can put it further. Its conduction edge passes over up to as many empty levels that are spread over fewer than ten atoms.", "run_times": ["r²SCAN and HSE06 on the channel's crystal (4 atoms): 11 s on 16 vCPUs (Intel Xeon).", "melt, quench and vibrations of the glass with PET-MAD, 6 runs (122 atoms): 2,634 to 3,146 s each on 4 vCPUs (AMD EPYC).", "r²SCAN relaxation of the glass in the DFT code, 6 runs (122 atoms): 515 to 934 s each on 16 vCPUs (AMD EPYC, Intel Xeon).", "levels of the glass in the DFT code, once with HSE06 and twice with dielectric-dependent PBE0, 6 runs (122 atoms): 294 to 739 s each on 16 vCPUs (AMD EPYC, Intel Xeon).", "melt and quench of the insulator on the channel with PET-MAD, 10 runs (307 atoms): 1,270 to 3,228 s each on 16 vCPUs (AMD EPYC).", "r²SCAN relaxation of the stack in the DFT code, 10 runs (397 atoms): 506 to 1,417 s each on 16 vCPUs (Intel Xeon)."]}